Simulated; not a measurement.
{"conductor": "Co (hcp)", "space_group": "P6_3/mmc (194)", "shape": "a free-standing (10-10) film with both faces ending in Co that, as cut, lies 0.71 Å above the next layer", "atoms_in_the_bare_cut's_repeat": "Co16", "nominal_thickness_nm_at_PBEsol's_lattice": 1.7, "series": ["The (10-10) films of Co (hcp) with both faces ending in Co that, as cut, lies 0.71 Å above the next layer", "Conductors' bare films of about 1.8 nm in thickness"], "about": "The ballistic conductance counts the channels that are open along the current, with the atoms at rest. It's the most that this perfect periodic structure could pass, with ideal contacts, and isn't a resistivity: a real line conducts far less once it's longer than a mean free path, and roughness can scatter its surface's states most.", "method": "Plane-wave PAW DFT in VASP, in PBEsol, r²SCAN and RPBE, at 450 eV, with the datasets Co, about 15 Å of vacuum and no dipole correction. The structure is PBEsol's, and in r²SCAN and RPBE it's scaled evenly to that method's own bulk volume, without being relaxed again. The self-consistent run, which gives the work function, has a Gaussian smearing of 0.06 eV, and k-points that span 60 Å or more. In its fixed potential we took the bands and their slopes at 228 k-points in PBEsol. Our own script then continued each level linearly across its cell of that mesh, found the chemical potential at 300 K, and averaged the number of open channels over the electrons' energies. The bulk's values are calculated likewise, along the same direction. The nominal thickness is that of a layer that holds the conductor's atoms at the bulk's mean volume for an atom. The excess energy is at 0 K, over as much of the bulk crystal as its atoms make. 1 fΩ m² is 10⁻¹⁵ Ω m², and one quantum is 77.5 µS.", "structure_found_by": "It's a flat cut through the crystal. It keeps PBEsol's bulk lattice along its plane, in the shortest repeat. PBEsol relaxed all its atoms, both as cut and from a shaken start with no symmetry. The shaken one ended no lower, to within 6 meV, so PBEsol then relaxed the other. Longer repeats and other packings weren't searched, so it needn't be the lowest form, and a real film might reconstruct or break up. PBEsol's relaxation has 0.1 eV of smearing, and k-points that span 40 Å or more. With those it also tried a start with parallel moments and one with mixed signs, and larger moments where a start didn't settle. As in the bulk, it was relaxed with moments, and the lowest state was kept. The other methods start from its moments. Each method's final run also started from larger moments, whose state is taken, with no further relaxation, if it's over 3 meV lower. Another magnetic order may be lower still.", "tests": "Our sums gave free electrons' exact conductance within 1% in one, two and three dimensions, but they can miscount at a node or a small gap, usually upwards, unless the mesh there is very fine. Several metals' bulk conductances are within about 1% of those that a second code, our DFT code, gave by another method, and CoSi's and CuAl2's within 3%. A finer mesh moved most tested bulks' by at most about 1%. In seven films, of Cu, Ru, Mo, NiAl, MoP, CoSi and NbAs, a cutoff of 600 eV, 5 Å more vacuum, denser k-points or a finer mesh for the bands moved r²SCAN's conductance by at most 1.1%, its excess energy by 0.4% and its work function by 0.03 eV (0.7%). ", "lab_check": "The conductance hasn't been checked against measurements. The work functions missed our check, on 24 clean faces of ten elements, in films of 1.5 nm or more, against Derry, Kern and Worth's recommended values (as arXiv:1902.07811 quotes them). On average r²SCAN's were 0.28 eV (5.9%) off, PBEsol's 0.20 eV (4.2%) and RPBE's 0.41 eV (8.7%), mostly too low, where our mark was 5%. Their changes between faces were 38 to 43% off, against a mark of 35%, though about 89% had the right sign.", "results": {"PBEsol": {"ballistic_conductance_along": {"[1-210]": {"in_quanta_of_2e2_over_h_per_nm_of_width": 25.0, "per_area_of_the_cross_section_per_fOhm_m2": 1.14, "the_bulk's_per_fOhm_m2": 1.12, "over_the_bulk's": 1.02, "quanta_with_the_chemical_potential_shifted_by_eV": {"-0.2": 24.8, "-0.1": 24.8, "+0.1": 25.4, "+0.2": 25.9}, "percent_in_the_up_spin": 45, "conductivity_over_the_bulk's_if_all_states_had_one_lifetime": 1.02}, "[0001]": {"in_quanta_of_2e2_over_h_per_nm_of_width": 23.5, "per_area_of_the_cross_section_per_fOhm_m2": 1.07, "the_bulk's_per_fOhm_m2": 1.39, "over_the_bulk's": 0.771, "quanta_with_the_chemical_potential_shifted_by_eV": {"-0.2": 22.4, "-0.1": 22.5, "+0.1": 23.9, "+0.2": 24.2}, "percent_in_the_up_spin": 34, "conductivity_over_the_bulk's_if_all_states_had_one_lifetime": 0.653}}, "density_of_states_at_the_chemical_potential_per_eV_and_atom_of_the_conductor": 0.871, "the_bulk's_density_of_states": 0.832, "work_function_eV": 4.84, "excess_energy_eV_per_atom": 0.204, "excess_energy_per_nominal_surface_J_m2": 2.69, "moments_in_the_atoms'_spheres_muB": {"least": 1.56, "most": 1.76, "sum": 25.72}}, "r²SCAN": {"lengths_scaled_by": 1.0093, "ballistic_conductance_along": {"[1-210]": {"in_quanta_of_2e2_over_h_per_nm_of_width": 24.9, "per_area_of_the_cross_section_per_fOhm_m2": 1.12, "the_bulk's_per_fOhm_m2": 1.06, "over_the_bulk's": 1.06, "quanta_with_the_chemical_potential_shifted_by_eV": {"-0.2": 23.0, "-0.1": 24.1, "+0.1": 25.4, "+0.2": 25.9}, "percent_in_the_up_spin": 51, "conductivity_over_the_bulk's_if_all_states_had_one_lifetime": 1.04}, "[0001]": {"in_quanta_of_2e2_over_h_per_nm_of_width": 22.8, "per_area_of_the_cross_section_per_fOhm_m2": 1.03, "the_bulk's_per_fOhm_m2": 1.37, "over_the_bulk's": 0.755, "quanta_with_the_chemical_potential_shifted_by_eV": {"-0.2": 23.0, "-0.1": 22.9, "+0.1": 24.6, "+0.2": 24.9}, "percent_in_the_up_spin": 43, "conductivity_over_the_bulk's_if_all_states_had_one_lifetime": 0.732}}, "density_of_states_at_the_chemical_potential_per_eV_and_atom_of_the_conductor": 0.812, "the_bulk's_density_of_states": 0.786, "work_function_eV": 4.73, "excess_energy_eV_per_atom": 0.181, "excess_energy_per_nominal_surface_J_m2": 2.34, "moments_in_the_atoms'_spheres_muB": {"least": 1.8, "most": 1.96, "sum": 29.28}}, "RPBE": {"lengths_scaled_by": 1.0247, "ballistic_conductance_along": {"[1-210]": {"in_quanta_of_2e2_over_h_per_nm_of_width": 24.3, "per_area_of_the_cross_section_per_fOhm_m2": 1.08, "the_bulk's_per_fOhm_m2": 1.07, "over_the_bulk's": 1.01, "quanta_with_the_chemical_potential_shifted_by_eV": {"-0.2": 23.8, "-0.1": 24.5, "+0.1": 25.2, "+0.2": 25.7}, "percent_in_the_up_spin": 46, "conductivity_over_the_bulk's_if_all_states_had_one_lifetime": 1.01}, "[0001]": {"in_quanta_of_2e2_over_h_per_nm_of_width": 23.0, "per_area_of_the_cross_section_per_fOhm_m2": 1.02, "the_bulk's_per_fOhm_m2": 1.34, "over_the_bulk's": 0.767, "quanta_with_the_chemical_potential_shifted_by_eV": {"-0.2": 22.2, "-0.1": 22.0, "+0.1": 24.0, "+0.2": 24.4}, "percent_in_the_up_spin": 37, "conductivity_over_the_bulk's_if_all_states_had_one_lifetime": 0.7}}, "density_of_states_at_the_chemical_potential_per_eV_and_atom_of_the_conductor": 0.955, "the_bulk's_density_of_states": 0.903, "work_function_eV": 4.5, "excess_energy_eV_per_atom": 0.159, "excess_energy_per_nominal_surface_J_m2": 2.0, "moments_in_the_atoms'_spheres_muB": {"least": 1.65, "most": 1.82, "sum": 27.02}}}, "agreement_on_the_conductance_per_area": {"[1-210]": {"range_across_methods_as_percent_of_their_mean": 5, "it_is": "within 3% of the bulk's in at least one method"}, "[0001]": {"range_across_methods_as_percent_of_their_mean": 4, "it_is": "below the bulk's in every method"}}, "inside_the_film": {"about": "In PBEsol. The shares of the conductance along [1-210] weigh each state by its projections on the atoms' spheres, which favour d orbitals.", "layers": 16, "spacings_of_the_top_layers_in_the_bulk_and_here_A": [[0.708, 0.617], [1.417, 1.433], [0.708, 0.698]], "percent_of_the_conductance_by_layer_from_the_top": [["Co", 7.2], ["Co", 6.3], ["Co", 6.3], ["Co", 6.0], ["Co", 6.2], ["Co", 6.0], ["Co", 5.9], ["Co", 6.2], ["Co", 6.2], ["Co", 5.9], ["Co", 6.0], ["Co", 6.2], ["Co", 6.0], ["Co", 6.3], ["Co", 6.3], ["Co", 7.2]]}, "structure_in_PBEsol": {"repeat_A": [[2.454, 0.0, 0.0], [0.0, 3.9624, 0.0]], "currents'_directions": {"[1-210]": [1.0, 0.0, 0.0], "[0001]": [0.0, 1.0, 0.0]}, "atoms_A": [["Co", 0.0, 4.953, 7.577], ["Co", 1.227, 2.972, 8.193], ["Co", 1.227, 4.953, 9.626], ["Co", 0.0, 2.972, 10.324], ["Co", 0.0, 4.953, 11.757], ["Co", 1.227, 2.972, 12.459], ["Co", 1.227, 4.953, 13.881], ["Co", 0.0, 2.972, 14.589], ["Co", 0.0, 4.953, 16.011], ["Co", 1.227, 2.972, 16.719], ["Co", 1.227, 4.953, 18.141], ["Co", 0.0, 2.972, 18.843], ["Co", 0.0, 4.953, 20.276], ["Co", 1.227, 2.972, 20.974], ["Co", 1.227, 4.953, 22.407], ["Co", 0.0, 2.972, 23.023]], "their_moments_muB": [1.76, 1.64, 1.6, 1.6, 1.56, 1.58, 1.56, 1.57, 1.57, 1.56, 1.58, 1.56, 1.6, 1.6, 1.64, 1.76]}, "run_times": ["PBEsol relaxation of a bulk crystal, in VASP, 2 runs (2 atoms): 19 to 57 s each on 16 vCPUs (AMD EPYC).", "PBEsol bands of a bulk crystal, in VASP (2 atoms): 169 s on 16 vCPUs (AMD EPYC).", "r²SCAN relaxation of a bulk crystal, in VASP, 2 runs (2 atoms): 47 to 175 s each on 16 vCPUs (AMD EPYC).", "r²SCAN bands of a bulk crystal, in VASP (2 atoms): 511 s on 16 vCPUs (AMD EPYC).", "RPBE relaxation of a bulk crystal, in VASP, 2 runs (2 atoms): 31 to 58 s each on 16 vCPUs (AMD EPYC).", "RPBE bands of a bulk crystal, in VASP (2 atoms): 154 s on 16 vCPUs (AMD EPYC).", "PBEsol relaxation of a film, in VASP, 3 runs (16 atoms): 869 to 2,670 s each on 16 vCPUs (AMD EPYC, Intel Xeon).", "PBEsol single point of a film, in VASP, 4 runs (16 atoms): 640 to 9,315 s each on 16 vCPUs (AMD EPYC).", "PBEsol bands of a film, in VASP (16 atoms): 3,226 s on 16 vCPUs (AMD EPYC).", "PBEsol single point of a bulk crystal, in VASP (2 atoms): 218 s on 16 vCPUs (Intel Xeon).", "r²SCAN bands of a film, in VASP (16 atoms): 8,688 s on 16 vCPUs (Intel Xeon).", "single point or bands in VASP, with no result as it passed its time limit: 43,204 s on 16 vCPUs (AMD EPYC).", "r²SCAN single point of a film, in VASP (16 atoms): 22,738 s on 32 vCPUs (Intel Xeon).", "r²SCAN single point of a bulk crystal, in VASP (2 atoms): 397 s on 16 vCPUs (AMD EPYC).", "RPBE bands of a film, in VASP (16 atoms): 4,614 s on 16 vCPUs (AMD EPYC).", "RPBE single point of a film, in VASP (16 atoms): 1,807 s on 16 vCPUs (AMD EPYC).", "RPBE single point of a bulk crystal, in VASP (2 atoms): 263 s on 16 vCPUs (Intel Xeon)."]}